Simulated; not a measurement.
{"formula": "SrAu2Zn3", "space_group": "P6/mmm", "property": "optical response and colour of a metal", "method": {"name": "r²SCAN", "program": "dft", "known_error": "In our tests on 21 metals, its reflectance near 633 nm missed the measured one by 4 percentage points in the median, but by 19 to 28 in copper, TiN and AuAl₂, and in an earlier test by 38 in VN."}, "notes": ["The spectrum is that of independent particles, without local fields or spin–orbit coupling. The free electrons' damping isn't calculated, but taken as 0.1 eV. The transitions between bands are smeared by 0.1 eV, and their lifetimes, which would smooth peaks and dips, are left out.", "A reflectance is a flat surface's at normal incidence, and the colour is that of its mirror reflection in daylight. They and ε are means over polarisations. The film is free-standing and has that mean ε, and the sunlight is AM1.5G. The sphere is far smaller than the wavelength, and a value for a range is a mean over photon energy.", "r²SCAN puts the filled d bands of Au too high, so any transitions from them begin too low, in a true metal by some tenths of an eV.", "The lowest plasmon is taken as the first energy at which ε₁ rises through zero with an ε₂ under 2, or under 5 if that zero is sharp. The strongest peak of energy loss can lie far higher. Over 8 eV ε₁ often grazes zero, so the plasmon can be many eV wide, and another zero could have counted. Its energy hasn't been tested against measurement."], "values": {"unscreened_plasma_energy_of_free_electrons_eV": 6.56, "least_unscreened_plasma_energy_over_polarisations_eV": 5.57, "polarisation_of_plasmon_and_onset": "along c", "lowest_plasmon_eV": 8.87, "interband_onset_eV": null, "reflectance_percent": {"450 nm": 63, "550 nm": 72, "633 nm": 73, "650 nm": 74}, "permittivity_at_633_nm": {"ε1": -14, "ε2": 12}, "interband_ε2": {"0.5 eV": 95, "0.75 eV": 38, "1 eV": 24, "1.25 eV": 15, "1.5 eV": 14, "2 eV": 11, "3 eV": 5.5, "5 eV": 5.7}, "plasmonic_quality_−ε1/ε2_at_633_nm": 1.2, "colour_CIELAB": {"L*": 88, "a*": -1, "b*": 7, "C*": 7}, "sunlight_absorbed_by_an_opaque_piece_percent": 23, "daylight_through_a_10_nm_film_percent": 36, "width_of_hyperbolic_range_eV": 0.0, "absorption_of_a_small_sphere_in_water_um2_per_um3": {"400 to 700 nm": 26, "700 to 1350 nm": 3.2}, "mean_interband_ε2_from_800_to_2500_nm": 30}, "structure": {"cell": {"a": 5.572, "c": 4.337}, "sites": [["Sr", "1a", 0, 0, 0], ["Au", "2c", "1/3", "2/3", 0], ["Zn", "3g", 0.5, 0, 0.5]], "relaxed_in": "r²SCAN", "starting_structure": "a calculated one from the Alexandria database"}, "ground_state": {"method": "r²SCAN", "program": "dft", "energy_above_hull_meV_per_atom": 31, "magnetic_order": "none"}, "notes_on_the_results": {"notes": ["The free electrons' plasma energy is 6.56 eV (5.6 across c and 8.2 along c). The plasmon is given for light polarised along c, where the crystal conducts best. That polarisation's ε₁ first rises through zero at 4.38 eV, but with an ε₂ of 3.1 that is too damped to count as a plasmon. With such a loss a zero counts only if its width is under a fifth of its energy, and this one's width is 1.40 eV. The lowest zero that is sharp, or has little loss, is the plasmon at 8.87 eV.", "Up to 8 eV, the mean ε₂ of the transitions between bands has a local peak of 5.9 at 4.9 eV. For light polarised along c, the ε₂ of the transitions between bands is already over 1 at 0.3 eV, the lowest energy that is looked at, so no onset is given. A clear window, in which it stays under 1 just above the plasmon, is looked for only where the plasmon lies under 5 eV.", "At 633 nm, by axis, ε is −11 + 12i across c and −19 + 10i along c. Depending on the polarisation, it reflects 69% across c and 82% along c, a contrast of 13 points.", "Between 0.5 and 5 eV, a small sphere of it in water absorbs with its most prominent peak at 3.82 eV, where its cross-section for each volume is 109 μm² per μm³ and ε is −3.6 + 2.4i for the polarisation that absorbs most. The sphere's plasmon needs ε₁ near −3.5 and a small ε₂.", "From 4.04 eV to 4.37 eV, ε₁ is negative for one polarisation and positive for another, and that is the widest of several such stretches. But to count as hyperbolic it has to be larger in size than ε₂ in both, and no such range is 0.05 eV wide. Within that stretch it comes nearest at 4.24 eV, where ε is 0.71 + 4.9i across c and −0.87 + 2.4i along c."]}, "run_times": {"this_property": ["r²SCAN single point with independent-particle optics (6 atoms, 640 k-points, 83 bands, k·p interpolation between the k-points): 59 s on 4 vCPUs (AMD EPYC)."]}}